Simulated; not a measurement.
{"formula": "ScAu2Zn", "space_group": "P4/mmm", "property": "optical response and colour of a metal", "method": {"name": "r²SCAN", "program": "dft", "known_error": "In our tests on 21 metals, its reflectance near 633 nm missed the measured one by 4 percentage points in the median, but by 19 to 28 in copper, TiN and AuAl₂, and in an earlier test by 38 in VN."}, "notes": ["The spectrum is that of independent particles, without local fields or spin–orbit coupling. The free electrons' damping isn't calculated, but taken as 0.1 eV. The transitions between bands are smeared by 0.1 eV, and their lifetimes, which would smooth peaks and dips, are left out.", "A reflectance is a flat surface's at normal incidence, and the colour is that of its mirror reflection in daylight. They and ε are means over polarisations. The film is free-standing and has that mean ε, and the sunlight is AM1.5G. The sphere is far smaller than the wavelength, and a value for a range is a mean over photon energy.", "r²SCAN puts the filled d bands of Au too high, so any transitions from them begin too low, in a true metal by some tenths of an eV.", "The lowest plasmon is taken as the first energy at which ε₁ rises through zero with an ε₂ under 2, or under 5 if that zero is sharp. The strongest peak of energy loss can lie far higher. Over 8 eV ε₁ often grazes zero, so the plasmon can be many eV wide, and another zero could have counted. Its energy hasn't been tested against measurement."], "caution": "The crystal's structure or ground state is in some doubt; see the notes after the results.", "structure": {"cell": {"a": 3.233, "c": 6.673}, "sites": [["Sc", "1a", 0, 0, 0], ["Au", "2h", 0.5, 0.5, 0.2668], ["Zn", "1b", 0, 0, 0.5]], "relaxed_in": "r²SCAN", "starting_structure": "a calculated one from the Alexandria database"}, "values": {"unscreened_plasma_energy_of_free_electrons_eV": 6.12, "least_unscreened_plasma_energy_over_polarisations_eV": 5.48, "polarisation_of_plasmon_and_onset": "across c", "lowest_plasmon_eV": 11.87, "interband_onset_eV": null, "reflectance_percent": {"450 nm": 53, "550 nm": 56, "633 nm": 57, "650 nm": 59}, "permittivity_at_633_nm": {"ε1": -5.3, "ε2": 11}, "interband_ε2": {"0.5 eV": 38, "0.75 eV": 44, "1 eV": 43, "1.25 eV": 28, "1.5 eV": 16, "2 eV": 10, "3 eV": 12, "5 eV": 8.5}, "plasmonic_quality_−ε1/ε2_at_633_nm": 0.48, "colour_CIELAB": {"L*": 80, "a*": -2, "b*": 2, "C*": 3}, "sunlight_absorbed_by_an_opaque_piece_percent": 34, "daylight_through_a_10_nm_film_percent": 31, "width_of_hyperbolic_range_eV": 0.0, "absorption_of_a_small_sphere_in_water_um2_per_um3": {"400 to 700 nm": 20, "700 to 1350 nm": 4.9}, "mean_interband_ε2_from_800_to_2500_nm": 35}, "ground_state": {"method": "r²SCAN", "program": "dft", "energy_above_hull_meV_per_atom": 77, "magnetic_order": "none"}, "notes_on_the_results": {"notes": ["The free electrons' plasma energy is 6.12 eV (6.4 across c and 5.5 along c). The plasmon is given for light polarised across c, where the crystal conducts best. That polarisation's ε₁ first rises through zero at 1.97 eV, but with an ε₂ of 12 that is too damped to count as a plasmon. The lowest zero that is sharp, or has little loss, is the plasmon at 11.87 eV.", "Up to 8 eV, the mean ε₂ of the transitions between bands has local peaks of 44 at 0.8 eV, 19 at 2.5 eV, 9.9 at 4.8 eV and 6.3 at 6.5 eV. For light polarised across c, the ε₂ of the transitions between bands is already over 1 at 0.3 eV, the lowest energy that is looked at, so no onset is given. A clear window, in which it stays under 1 just above the plasmon, is looked for only where the plasmon lies under 5 eV.", "At 633 nm, by axis, ε is −0.44 + 12i across c and −15 + 8.7i along c. Depending on the polarisation, it reflects 46% across c and 79% along c, a contrast of 33 points.", "Between 0.5 and 5 eV, a small sphere of it in water absorbs with its most prominent peak at 4.24 eV, where its cross-section for each volume is 57 μm² per μm³ and ε is −1.9 + 6.0i for the polarisation that absorbs most. The sphere's plasmon needs ε₁ near −3.5 and a small ε₂.", "From 3.66 eV to 4.81 eV, ε₁ is negative for one polarisation and positive for another, and that is the widest of several such stretches. But to count as hyperbolic it has to be larger in size than ε₂ in both, and no such range is 0.05 eV wide. Within that stretch it comes nearest at 4.07 eV, where ε is −2.7 + 6.5i across c and 2.6 + 6.2i along c.", "The remaining notes are on the crystal's structure and ground state.", "Another structure of this formula, one from the Materials Project in space group Fm-3m, lies 47 meV per atom below the crystal."]}, "run_times": {"this_property": ["r²SCAN single point with independent-particle optics (4 atoms, 968 k-points, 484-point k-mesh for the optics, 59 bands, k·p interpolation between the k-points): 72 s on 4 vCPUs (Intel Xeon)."]}}